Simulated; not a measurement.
{"formula": "Au8Zn2Sn", "space_group": "C2/m", "property": "electric field gradients and quadrupole couplings", "method": {"name": "r²SCAN", "program": "dft", "known_error": "These runs use's own PAW data, which differ from the ground state's."}, "notes": ["The gradients are for atoms at rest. Vzz is the tensor's principal value of largest size. A coupling is the size of eQVzz/h, for the isotope's tabulated quadrupole moment Q (Stone, IAEA, INDC(NDS)-0833, 2021). A site's number counts its element's sites in the structure's order.", "Spin–orbit coupling is left out, which can move the gradients at and beside Au and Sn. In our tests it moved some heavy elements' by next to nothing, and Bi's in Bi₂Se₃ by over half."], "caution": "Some of these results are doubtful; see the notes after them.", "values": {"sites": {"Au1": {"Vzz_1e21_V_per_m2": 8.05, "asymmetry": 0.53, "Vzz_axis": "at 50° to its shortest bond (to Zn)", "isotope": "197Au", "quadrupole_coupling_size_MHz": 106, "highest_NQR_line_MHz": 55.7}, "Au2": {"Vzz_1e21_V_per_m2": 2.19, "asymmetry": 0.96, "Vzz_axis": "along b", "isotope": "197Au", "quadrupole_coupling_size_MHz": 29.0, "highest_NQR_line_MHz": 16.6}, "Au3": {"Vzz_1e21_V_per_m2": 15.3, "asymmetry": 0.7, "Vzz_axis": "at 56° to its shortest bond (to Zn)", "isotope": "197Au", "quadrupole_coupling_size_MHz": 203, "highest_NQR_line_MHz": 109}, "Au4": {"Vzz_1e21_V_per_m2": -2.82, "asymmetry": 0.17, "Vzz_axis": "at 46° to its shortest bond (to Zn)", "isotope": "197Au", "quadrupole_coupling_size_MHz": 37.3, "highest_NQR_line_MHz": 18.7}, "Zn": {"Vzz_1e21_V_per_m2": 3.03, "asymmetry": 0.28, "isotope": "67Zn", "quadrupole_coupling_size_MHz": 8.94, "highest_NQR_line_MHz": 2.64}, "Sn": {"Vzz_1e21_V_per_m2": -11.8, "asymmetry": 0.61}}}, "structure": {"cell": {"a": 15.04, "b": 3.985, "c": 6.727, "beta": 106.22}, "sites": [["Au", "4i", 0.1035, 0, 0.4705], ["Au", "4i", 0.1759, 0, 0.9331], ["Au", "4i", 0.3326, 0, 0.7523], ["Au", "4i", 0.4637, 0, 0.2769], ["Zn", "4i", 0.2895, 0, 0.33], ["Sn", "2a", 0, 0, 0]], "relaxed_in": "r²SCAN", "starting_structure": "a calculated one from the Alexandria database"}, "ground_state": {"method": "r²SCAN", "program": "dft", "energy_above_hull_meV_per_atom": 32, "magnetic_order": "none"}, "notes_on_the_results": {"notes": ["At Au2, a coarser mesh of k-points changes the gradient by 8%.", "By Löwdin's projections in the DFT code, Au1's d orbitals hold 9.77 electrons, and dxy + dx²−y² − (dxz + dyz)/2 − dz² is −0.01, with z along the axis of Vzz; Au3's d orbitals hold 9.77 electrons, and dxy + dx²−y² − (dxz + dyz)/2 − dz² is −0.02, with z along the axis of Vzz; Au4's d orbitals hold 9.74 electrons, and dxy + dx²−y² − (dxz + dyz)/2 − dz² is −0.03, with z along the axis of Vzz. These counts move charge from anions to cations, so they compare only between sites with like neighbours, and to about 0.03 electron. A positive imbalance makes Vzz more positive, but uneven p orbitals, which aren't counted, often outweigh it.", "The gradient at Au1, Au2, Au3 and Au4 is less sure than the known error says. Those of linear gold(I) were 11 to 38% too small, and those of square-planar gold(III) up to 1.9 mm/s off, most of all where the measured one is near zero.", "At Zn and Sn, a coarser mesh of k-points may change the gradient by up to a quarter, or by 0.04 × 10²¹ V/m² where it is small.", "Where the asymmetry is near 1, Vzz's sign and axis say little."]}, "run_times": {"this_property": ["r²SCAN single point with electric field gradients (11 atoms, 1,024 k-points): 2.2 min on 16 vCPUs (Intel Xeon).", "r²SCAN single point with electric field gradients on a coarser k-mesh as a check (11 atoms, 450 k-points): 36 s on 4 vCPUs (Intel Xeon).", "r²SCAN single point (11 atoms, 450 k-points): 31 s on 16 vCPUs (Intel Xeon).", "Together these used 45 vCPU-minutes."]}}